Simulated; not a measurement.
{"step": "Si–H → H in one of that atom's back bonds, in a cell of charge −1", "site": "a dangling bond on Si, backed by two Si and one Ge (a model of the Pb1 centre)", "place": "1.0 Å into the Si₀.₇₅Ge₀.₂₅ from interface 1, strained Si₀.₇₅Ge₀.₂₅(001) under SiO₂", "stack": "SiO₂ on strained Si₀.₇₅Ge₀.₂₅(001)", "series": ["H that leaves one passivated site, to end in a back bond (at H109, a dangling bond on Si, backed by two Si and one Ge (a model of the Pb1 centre)) in a stack of SiO₂ on strained Si₀.₇₅Ge₀.₂₅(001), by the charge", "the step X–H → H in one of that atom's back bonds, in a cell of charge −1 (X is the site's own atom), at the dangling bonds in a stack of SiO₂ on strained Si₀.₇₅Ge₀.₂₅(001)", "X–H → H in one of that atom's back bonds, in a cell of charge −1 (X is the site's own atom), at the dangling bond that H109 leaves in a stack of SiO₂ on Si(001) (model 3), and in stacks of the same bonding, by the channel's share of Ge"], "model": "The clean cell has 208 atoms and is 10.9 × 10.9 Å in the plane. It repeats 18 Å of Si₀.₇₅Ge₀.₂₅ and 12 Å of amorphous SiO₂, with no vacuum. In the plane the Si₀.₇₅Ge₀.₂₅ has r²SCAN's lattice constant of Si (a = 5.444 Å). The alloy is ordered, but its atoms that bond to the film's anions are all Si, and so are those that bear H. Its band edges are those of a 16-atom cell of another order, which in r²SCAN lay within 0.06 eV (about 10% of the gap) of the mean of six random 64-atom ones. The film is one small, fully bonded network of about 2.2 g/cm³, which stands in for the glass. The channel's atoms with one, two and three bonds to O number 2, 5 and 2 at interface 1, and 2, 5 and 0 at interface 2. The cell has the bonds of a model of SiO₂ on Si(001). That is one of 48 networks that were annealed by switching bonds under a model of springs, with six H atoms on chosen sorts of site. The learned potential PET-MAD relaxed the lowest, and r²SCAN chose among eight for a low energy, a clean gap, a small field in the channel and a usual density. The cell was aged until 47 anneals and pushes with PET-MAD proposed nothing that r²SCAN put 0.01 eV lower. r²SCAN then relaxed its atoms and its period. A real interface has many local structures, and this is only one. The disorder of so small a cell leaves a built-in field of about 0.5 V/nm in the film, in HSE06, which shifts its levels with depth. The alloy's order has two planes of pure Si and two of half Ge in turn, which a trend with depth will follow. The three planes beside interface 2 have no Ge.", "method": "Plane-wave PAW DFT in our DFT code, with waves that fade out about a cutoff of 510 eV and end at 561, the one k-point (¼, ¼, ¼) and 0.01 eV of Gaussian smearing. A model of springs sketched routes for this step, with its possible partners and the sides from which they meet. PET-MAD and another learned potential followed those, and proposed 4 routes. The meta-GGA r²SCAN took a single point at each one's top, and relaxed the ends of each, with all atoms free in a fixed lattice. It ran a climbing-image nudged elastic band of five inner images on 1 of them. The values in the screened hybrid HSE06 and the double range-separated hybrid HISS are single points on r²SCAN's structures. A charge's periodic images are removed by this study's own solution of Komsa and Pasquarello's model for layered dielectrics. A band edge is the bulk's in the same functional, lined up by the potential in its layer. Every functional's start, top and end were solved with a search for lower electronic states. This is one step at one site of one model, and another mechanism can be lower. The energies have no vibrations, tunnelling or temperature.", "known_errors": "Against 10 measured activation energies of H₂'s reaction with dangling bonds and of the H's loss, with zero-point terms, HSE06 was 0.35 eV off on average (16% of their size). That missed our marks, but beat predicting no change between like cases. The others' mean misses were: HISS 0.36 eV (17%), r²SCAN 0.39 eV (18%). At the Si and Ge of a channel, its barriers counted from H₂ in the gas were on average 0.33 eV too low (21%), and its energies to free an H atom 0.48 eV too high (18%). Some of the measured barriers count from H₂ dissolved in the oxide, which could move that first error by 0.1 eV (6%) either way. Those are all in Si, SiGe, SiC or SiO₂, and no other material's, passivant's or step's energy was checked. In 162 cases drawn at random, a wider search from another seed found a top over 0.1 eV lower in r²SCAN for 11, by up to 1.05 eV (65% of its barrier). In 124 cases, VASP's r²SCAN barrier on the same structures differed by 0.01 eV on average (0.9%).", "notes": ["The hybrids' values are single points on r²SCAN's path.", "In HSE06, HISS and r²SCAN throughout the step a carrier stays in the stack's own bands, or on atoms further from the site, so the reacting atoms have another charge than the cell's, and the energies have no correction."], "conventions": "The reaction energy is the end's less the start's. Each is this route's own local minimum, with the reactants or the products side by side, and their lowest form can lie well under it. Atoms keep their numbers in the clean stack, but for added ones and the site's own H, which follow those, and z runs across the layers. Each near atom is given in one periodic image, so a bond may cross the cell's edge. An IAO charge is an atom's charge in our DFT code's intrinsic atomic orbitals. This thin cell's gap is wider than the bulk's, so it can hold a carrier on atoms that it would leave in a thick layer.", "bonds_in_r²SCAN": {"broken": ["Si97–Si102"], "formed": ["Si97–H209"]}, "barrier_eV": {"HSE06": 1.97, "HISS": 2.13, "r²SCAN": 1.93}, "reverse_barrier_eV": {"HSE06": 0.05, "HISS": 0.1, "r²SCAN": 0.05}, "reaction_energy_eV": {"HSE06": 1.91, "HISS": 2.03, "r²SCAN": 1.88}, "agreement_of_the_functionals": {"spread_of_the_barrier": "0.20 eV, or 10% of HSE06's barrier", "all_give_the_reaction_energy_one_sign": true}, "paths": {"r²SCAN": {"distance_along_it_angstrom": [0.0, 0.39, 0.94, 1.4, 1.85, 2.26, 2.6], "uncorrected_energy_eV": [0.0, 0.07, 0.66, 1.6, 1.93, 1.89, 1.88], "lengths_angstrom": {"Si97–Si102": [2.33, 2.31, 2.32, 2.58, 2.9, 3.12, 3.18], "Si97–H209": [2.99, 2.79, 2.28, 1.91, 1.66, 1.57, 1.55]}}}, "hydrogen's_vibrations_in_r²SCAN": {"moving_atoms_with_all_others_held": ["H209"], "harmonic_modes_per_cm": {"start": [603, 662, 2248], "top": [645, 776, 1799], "end": [695, 743, 1919]}, "note": "The top's unstable mode needs atoms that are held here, so it isn't among these, and the top's zero-point term keeps a mode too many.", "zero_point_energy_to_add_eV": {"barrier": {"H": -0.018, "D": -0.013}, "reverse_barrier": {"H": -0.008, "D": -0.006}, "reaction_energy": {"H": -0.01, "D": -0.007}}}, "rates": {"about": "Estimates as (kT/h) exp(−barrier/kT), with any zero-point term above, and with no entropy or tunnelling. They are for atoms that already lie as at that end, so the supply of a reactant isn't in them. A barrier under 0.15 eV has none, nor has a path with no top between its ends, or an end that is held or that lies over a dip. The isotope ratio is from the harmonic partition functions of the modes above. An error of 0.1 eV is a factor of 18 at 125 °C, and of 6 at 400 °C.", "forward at 125 °C": {"log10_per_second": {"HSE06": -11.8, "HISS": -13.8, "r²SCAN": -11.3}, "spread_in_decades": 2.5, "rate_over_that_with_D_for_every_moving_H": 1.2}, "forward at 400 °C": {"log10_per_second": {"HSE06": -1.5, "HISS": -2.7, "r²SCAN": -1.2}, "spread_in_decades": 1.5, "rate_over_that_with_D_for_every_moving_H": 1.1}}, "electrons_in_HSE06": {"gap of Si₀.₇₅Ge₀.₂₅, eV": 0.91, "start": {"iao_charges": {"H209": -0.07, "Si102": 0.01, "Si97": 1.44}, "hirshfeld_spins": {"Si32": 0.02, "Si8": 0.02, "Si38": 0.02, "Ge39": 0.02}}, "top": {"iao_charges": {"H209": -0.11, "Si102": -0.07, "Si97": 1.6}, "hirshfeld_spins": {"Si32": 0.02, "Si8": 0.01, "Si38": 0.01, "Ge39": 0.01}}, "end": {"iao_charges": {"H209": -0.19, "Si102": 0.0, "Si97": 1.66}, "hirshfeld_spins": {"Si32": 0.02, "Si8": 0.01, "Si38": 0.01, "Ge39": 0.01}}}, "ends_in_r²SCAN": {"start": [{"atom": "H209", "bonds_angstrom": {"Si102": 1.475}}, {"atom": "Si102", "bonds_angstrom": {"H209": 1.475, "Si97": 2.332, "Si94": 2.339, "Ge91": 2.367}, "bond_angles_degrees": [100.9, 108.7, 109.2, 110.9, 113.1, 113.4]}, {"atom": "Si97", "bonds_angstrom": {"O107": 1.619, "O197": 1.622, "O108": 1.629, "Si102": 2.332}, "bond_angles_degrees": [96.8, 106.5, 106.6, 112.6, 117.1, 117.3]}], "end": [{"atom": "H209", "bonds_angstrom": {"Si97": 1.552, "Si102": 1.706}, "bond_angles_degrees": [154.4]}, {"atom": "Si102", "bonds_angstrom": {"H209": 1.706, "Si94": 2.351, "Ge91": 2.38}, "bond_angles_degrees": [91.6, 100.0, 106.8]}, {"atom": "Si97", "bonds_angstrom": {"H209": 1.552, "O107": 1.585, "O197": 1.601, "O108": 1.603}, "bond_angles_degrees": [99.1, 100.5, 107.0, 110.6, 117.7, 123.0]}]}, "near_atoms_in_r²SCAN_angstrom": {"start": {"H209": [-0.94, 0.67, 0.35], "Si102": [-0.51, 0.3, -1.02], "Si97": [1.11, -1.3, -0.55], "O197": [0.62, -2.09, 0.78], "O108": [2.62, -0.69, -0.55], "O107": [1.37, -2.44, -1.68], "O177": [0.97, -0.7, 2.92], "Ge91": [0.51, 2.1, -2.18], "Si138": [0.34, -2.06, 2.36], "Si94": [-2.21, -0.67, -2.3], "O152": [-3.04, 1.17, 1.17], "O191": [-0.99, 3.11, 1.2], "O173": [-1.25, -2.12, 2.73], "Si90": [3.33, -0.34, -2.05], "Si125": [-2.58, 2.72, 1.39], "Si101": [-3.29, -2.15, -0.84], "O171": [-3.78, -1.3, 0.47], "Si81": [1.86, 0.74, -3.59], "Si89": [0.31, -3.45, -2.41], "Si123": [-4.27, 0.1, 1.12], "Si86": [-0.98, -2.03, -3.74], "H106": [3.33, -3.67, -0.18], "Si88": [-0.94, 3.49, -3.5], "Si85": [-3.61, 0.82, -3.49]}, "top, those over 0.1 Å from the start": {"H209": [0.0, 0.0, 0.0], "Si102": [-0.98, 0.82, -0.95], "Si97": [1.03, -1.22, -0.48], "O108": [2.5, -0.57, -0.54], "O107": [1.14, -2.18, -1.75], "O152": [-3.05, 1.15, 1.31]}, "end, those over 0.1 Å from the start": {"H209": [0.22, -0.15, -0.32], "Si102": [-1.03, 0.86, -0.9], "Si97": [1.21, -1.34, -0.42], "O197": [0.7, -2.2, 0.84], "O107": [1.18, -2.22, -1.74], "O152": [-3.08, 1.18, 1.35], "O191": [-0.97, 3.17, 1.3]}}, "other_routes_in_r²SCAN": ["Its end relaxed to the start's bonds, or most of the way.", "Its end relaxed to the start's bonds, or most of the way."], "run_times": ["r²SCAN relaxation in our DFT code (208 atoms): 37 s on 16 vCPUs (AMD EPYC).", "r²SCAN single point with a search for lower states in our DFT code, 4 runs (208 atoms): 97 to 220 s each on 16 vCPUs (AMD EPYC, Intel Xeon, Intel Xeon 6975P-C).", "sketches of the reaction's routes from a model of springs: 4 s on 2 vCPUs (AMD EPYC).", "searches for saddles and their ends with a learned potential, and not DFT (208 atoms): 6 s on one shared H100.", "r²SCAN single point in our DFT code, 4 runs (208 atoms): 82 to 203 s each on 16 vCPUs (AMD EPYC, AMD EPYC 9755, Intel Xeon, Intel Xeon 6975P-C).", "r²SCAN relaxation of a reaction's end in our DFT code, 7 runs (208 atoms): 144 to 225 s each on 16 vCPUs (AMD EPYC, AMD EPYC 9755, Intel Xeon).", "search of the reaction's routes with the learned potential PET-MAD (208 atoms): 579 s on 16 vCPUs (AMD EPYC).", "r²SCAN elastic band in our DFT code (208 atoms): 1,340 s on 16 vCPUs (Intel Xeon).", "HSE06 single point with a search for lower states in our DFT code, 4 runs (208 atoms): 387 to 877 s each on 32 vCPUs (AMD EPYC, Intel Xeon).", "HISS single point with a search for lower states in our DFT code, 4 runs (208 atoms): 557 to 1,404 s each on 32 vCPUs (AMD EPYC, Intel Xeon).", "r²SCAN displacements of hydrogen in our DFT code, 3 runs (208 atoms): 202 to 612 s each on 16 vCPUs (AMD EPYC, Intel Xeon, Intel Xeon 6975P-C)."]}